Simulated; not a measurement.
{"series": "Binding of C₆H₈N₃O₂⁻, to give M(II) with 1 × L-histidinate, at a net charge of +1", "what_changes": "the element M", "about": "These values are gathered from the members' own records, and the series may have further members that aren't given here. A pair of members is compared in the methods that have both. The methods disagree on it if two put it in opposite orders, each by more than any stated margin, and it's otherwise too close to tell if one is within that margin. Signs are counted likewise. A percentage is null where the mean size is within the margin. Agreement between methods doesn't show that they're right.", "quantities": [{"quantity": "log₁₀ K of binding, with 12 outer waters", "methods_and_checks": ["Single points in def2-TZVPD and SMD water, with any CCSD(T) in a local approximation (DLPNO) and near its basis limit, on B3LYP-D4's structures and vibrations of the lowest forms that a learned potential proposed, at 25 °C. Any CCSD(T) has ωB97M-V's outer waters. All methods share their arrangements, which scatter by about 6 kJ/mol a solute, so small differences between members may be chance. Against 553 binding constants that were measured, or follow from measured constants, ωB97M-V's values with 12 outer waters were 2.5 powers of ten off on average (50% of their mean size), with a mean error of +1.8. The other methods' average misses were: PBE0-D3(BJ) 3.3, r²SCAN-D4 2.9, CCSD(T) 2.5 (on 131). Between like-charged cases that differ only in the ion or the ligand, the 2741 changes were off by 67% of their measured mean size, and 92% of the 1754 of a power of ten or more had the right sign. Within one oxidation state, the 2708 changes were off by 67% of their measured mean size, and 92% of the 1736 of a power of ten or more had the right sign. The check of ωB97M-V, whose marks were 2 powers of ten, 50% and 85%, was missed."], "members": [{"member": "Co", "note": "[Co(H₂O)₆]²⁺ + C₆H₈N₃O₂⁻ ⇌ [Co(C₆H₈N₃O₂)(H₂O)₃]⁺ + 3 H₂O.", "ωB97M-V": 12.0, "PBE0-D3(BJ)": 13.4, "r²SCAN-D4": 12.4}, {"member": "Ni", "note": "[Ni(H₂O)₆]²⁺ + C₆H₈N₃O₂⁻ ⇌ [Ni(C₆H₈N₃O₂)(H₂O)₃]⁺ + 3 H₂O.", "ωB97M-V": 14.0, "PBE0-D3(BJ)": 15.1, "r²SCAN-D4": 14.3}, {"member": "Cu", "note": "[Cu(H₂O)₆]²⁺ + C₆H₈N₃O₂⁻ ⇌ [Cu(C₆H₈N₃O₂)(H₂O)₄]⁺ + 2 H₂O.", "ωB97M-V": 15.4, "PBE0-D3(BJ)": 16.9, "r²SCAN-D4": 16.3}, {"member": "Zn", "note": "[Zn(H₂O)₆]²⁺ + C₆H₈N₃O₂⁻ ⇌ [Zn(C₆H₈N₃O₂)(H₂O)₃]⁺ + 3 H₂O.", "ωB97M-V": 11.1, "PBE0-D3(BJ)": 12.0, "r²SCAN-D4": 10.4}], "agreement": {"margin": 0.5, "all methods": {"on_each_member's_sign": {"agree": 4, "disagree": 0}, "on_each_pair's_order": {"agree": 6, "disagree": 0}}, "PBE0-D3(BJ) against ωB97M-V": {"on_each_member's_sign": {"agree": 4, "disagree": 0}, "on_each_pair's_order": {"agree": 6, "disagree": 0}, "mean_difference": 1.22, "mean_absolute_difference_as_percent_of_the_mean_size": 9.3, "mean_absolute_difference_in_changes_between_members_as_percent_of_their_mean_size": 14.1}, "r²SCAN-D4 against ωB97M-V": {"on_each_member's_sign": {"agree": 4, "disagree": 0}, "on_each_pair's_order": {"agree": 6, "disagree": 0}, "mean_difference": 0.225, "mean_absolute_difference_as_percent_of_the_mean_size": 4.4, "mean_absolute_difference_in_changes_between_members_as_percent_of_their_mean_size": 32.9}}}, {"quantity": "log₁₀ K of binding, with no outer waters", "methods_and_checks": ["Single points in def2-TZVPD and SMD water, with any CCSD(T) in a local approximation (DLPNO) and near its basis limit, on B3LYP-D4's structures and vibrations of the lowest forms that a learned potential proposed, at 25 °C. Each species' form was chosen by ωB97M-V, allowing for outer waters, and so needn't be its lowest without them, or in another method. Against 553 binding constants that were measured, or follow from measured constants, ωB97M-V's values with no outer waters were 9.3 powers of ten off on average (185% of their mean size), with a mean error of +9.3. The other methods' average misses were: PBE0-D3(BJ) 10.0, r²SCAN-D4 10.1, LC-ωPBE-D3(BJ) 10.4, CCSD(T) 9.1 (on 188). Between like-charged cases that differ only in the ion or the ligand, the 2741 changes were off by 121% of their measured mean size, and 93% of the 1754 of a power of ten or more had the right sign. Within one oxidation state, the 2708 changes were off by 120% of their measured mean size, and 93% of the 1736 of a power of ten or more had the right sign. The check of ωB97M-V, whose marks were 2 powers of ten, 50% and 85%, was missed."], "members": [{"member": "Co", "note": "[Co(H₂O)₆]²⁺ + C₆H₈N₃O₂⁻ ⇌ [Co(C₆H₈N₃O₂)(H₂O)₃]⁺ + 3 H₂O.", "ωB97M-V": 19.4, "PBE0-D3(BJ)": 20.3, "r²SCAN-D4": 19.8, "LC-ωPBE-D3(BJ)": 22.6}, {"member": "Ni", "note": "[Ni(H₂O)₆]²⁺ + C₆H₈N₃O₂⁻ ⇌ [Ni(C₆H₈N₃O₂)(H₂O)₃]⁺ + 3 H₂O.", "ωB97M-V": 22.1, "PBE0-D3(BJ)": 22.9, "r²SCAN-D4": 22.7, "LC-ωPBE-D3(BJ)": 25.5}, {"member": "Cu", "note": "[Cu(H₂O)₆]²⁺ + C₆H₈N₃O₂⁻ ⇌ [Cu(C₆H₈N₃O₂)(H₂O)₄]⁺ + 2 H₂O.", "ωB97M-V": 21.3, "PBE0-D3(BJ)": 22.9, "r²SCAN-D4": 23.2, "LC-ωPBE-D3(BJ)": 25.1}, {"member": "Zn", "note": "[Zn(H₂O)₆]²⁺ + C₆H₈N₃O₂⁻ ⇌ [Zn(C₆H₈N₃O₂)(H₂O)₃]⁺ + 3 H₂O.", "ωB97M-V": 18.1, "PBE0-D3(BJ)": 18.9, "r²SCAN-D4": 17.6, "LC-ωPBE-D3(BJ)": 21.0}], "agreement": {"margin": 0.5, "all methods": {"on_each_member's_sign": {"agree": 4, "disagree": 0}, "on_each_pair's_order": {"agree": 5, "disagree": 0, "too_close_to_tell": 1}}, "PBE0-D3(BJ) against ωB97M-V": {"on_each_member's_sign": {"agree": 4, "disagree": 0}, "on_each_pair's_order": {"agree": 5, "disagree": 0, "too_close_to_tell": 1}, "mean_difference": 1.02, "mean_absolute_difference_as_percent_of_the_mean_size": 5.1, "mean_absolute_difference_in_changes_between_members_as_percent_of_their_mean_size": 18.0}, "r²SCAN-D4 against ωB97M-V": {"on_each_member's_sign": {"agree": 4, "disagree": 0}, "on_each_pair's_order": {"agree": 5, "disagree": 0, "too_close_to_tell": 1}, "mean_difference": 0.6, "mean_absolute_difference_as_percent_of_the_mean_size": 4.2, "mean_absolute_difference_in_changes_between_members_as_percent_of_their_mean_size": 53.2}, "LC-ωPBE-D3(BJ) against ωB97M-V": {"on_each_member's_sign": {"agree": 4, "disagree": 0}, "on_each_pair's_order": {"agree": 5, "disagree": 0, "too_close_to_tell": 1}, "mean_difference": 3.33, "mean_absolute_difference_as_percent_of_the_mean_size": 16.4, "mean_absolute_difference_in_changes_between_members_as_percent_of_their_mean_size": 20.9}}}, {"quantity": "the product's shortest bond from the centre to that ligand, in Å", "methods_and_checks": ["B3LYP-D4 in C-PCM water, with no outer waters. Each species' form was chosen by ωB97M-V, allowing for outer waters, and so needn't be its lowest without them, or in another method."], "members": [{"member": "Co", "note": "In [Co(C₆H₈N₃O₂)(H₂O)₃]⁺.", "B3LYP-D4": 2.09}, {"member": "Ni", "note": "In [Ni(C₆H₈N₃O₂)(H₂O)₃]⁺.", "B3LYP-D4": 2.053}, {"member": "Cu", "note": "In [Cu(C₆H₈N₃O₂)(H₂O)₄]⁺.", "B3LYP-D4": 1.978}, {"member": "Zn", "note": "In [Zn(C₆H₈N₃O₂)(H₂O)₃]⁺.", "B3LYP-D4": 2.095}]}]}